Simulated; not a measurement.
{"formula": "BiAsS3", "space_group": "Pnma", "property": "dielectric response", "method": {"name": "r²SCAN perturbation theory for the field, and r²SCAN+rVV10 finite displacements for the vibrations, at 0 K", "program": "dft", "known_error": "In our tests of r²SCAN on salts of Pb or Bi, without spin–orbit coupling, the electronic permittivity was typically 26% too low where it was over 10 (6 crystals)."}, "notes": ["The indices and the reflectance, at normal incidence, hold well below the gap and above the vibrations, and the polarisability is by Clausius and Mossotti's relation. A single permittivity is a mean over directions, and the single index and the reflectance follow from the mean electronic permittivity. The principal indices are listed lowest first, and the birefringence is their spread.", "Tensors have x along a and y in the plane of a and b, and a Born tensor is that of the atom at its site's listed position, with a row for each direction of the field. An element's sites are numbered in the structure's order.", "The listed frequencies are harmonic, at Γ and transverse, with each degenerate set given once, and a negative one is imaginary. Stability away from Γ wasn't calculated.", "The remaining notes are on the crystal's structure and ground state.", "The ground state's two gaps alone don't show whether spin–orbit coupling has inverted the bands.", "Without spin–orbit coupling, the gap in r²SCAN+rVV10 of a compound of Pb, Bi or Po can be far wider than the real one, as it is in PbTe and Bi₂Te₃.", "With spin–orbit coupling a gap in r²SCAN+rVV10 is usually too narrow, unless the bands are inverted, so it needn't be nearer the real one than the gap without."], "caution": "Some of these results are doubtful; see the notes after them.", "values": {"static_permittivity": null, "electronic_permittivity": 10.8, "ionic_permittivity": null, "refractive_index": 3.28, "principal_refractive_indices": [3.258, 3.274, 3.31], "birefringence": 0.052, "reflectance_below_the_gap": 0.284, "electronic_polarisability_Å3_per_formula_unit": 22.6, "static_permittivity_tensor": null, "electronic_permittivity_tensor": [[10.6, 0, 0], [0, 10.7, 0], [0, 0, 11.0]], "born_charges_e": [{"site": "Bi", "mean": 5.93, "tensor": [[6.78, 0.56, 1.01], [0.71, 5.35, -0.08], [-0.07, -0.17, 5.65]]}, {"site": "As", "mean": 2.16, "tensor": [[0.16, 0, -1.37], [0, 3.32, 0], [-1.23, 0, 3.01]]}, {"site": "S1", "mean": -2.54, "tensor": [[-0.5, 0, 0.44], [0, -3.93, 0], [0.04, 0, -3.21]]}, {"site": "S2", "mean": -2.77, "tensor": [[-3.22, 0.45, -1.25], [1.21, -2.37, -0.87], [-1.17, -0.73, -2.72]]}], "infrared_active_frequencies_cm-1": [13, 19, 29, 40, 48, 52, 60, 86, 86, 103, 108, 112, 124, 136, 139, 153, 157, 217, 241, 241, 298, 302, 312, 361, 365], "permittivity_that_each_adds": null, "other_optical_frequencies_cm-1": [-41, 32, 39, 67, 77, 79, 95, 95, 98, 108, 119, 125, 126, 130, 157, 164, 166, 173, 213, 247, 257, 261, 273, 277, 288, 301, 327, 332, 335, 357, 363, 366], "highest_polar_longitudinal_frequency_cm-1": 371}, "structure": {"cell": {"a": 7.889, "b": 9.791, "c": 6.417}, "sites": [["Bi", "4a", 0, 0, 0], ["As", "4c", 0.0192, 0.25, 0.483], ["S", "4c", 0.1103, 0.25, 0.8186], ["S", "8d", 0.1764, 0.0733, 0.3614]], "relaxed_in": "r²SCAN+rVV10", "starting_structure": "a calculated one from the Alexandria database"}, "ground_state": {"method": "r²SCAN+rVV10", "program": "dft", "energy_above_hull_meV_per_atom": 45, "magnetic_order": "none"}, "notes_on_the_results": {"notes": ["The least direct gap is only 0.89 eV in r²SCAN+rVV10, whose gaps are usually too narrow, and spin–orbit coupling is left out, so the electronic permittivity and the figures that follow from it may be far off.", "The static permittivity is too unsure to count as a result. A vibration at Γ is imaginary, at 41i cm⁻¹, so in r²SCAN+rVV10 the crystal would distort, unless zero-point motion or heat holds it. The ions' response holds only at a minimum. Moving the atoms along the vibration at 41i cm⁻¹ would lower the space group to P2_12_12_1. As calculated, the static permittivity would be 97.2 along a, 41.7 along b and 117 along c, with a mean of 85.3.", "The lowest optical vibration's kinetic energy is 94% S, and the highest one's 81% S and 19% As.", "By site, the lowest vibration's kinetic energy is 93% S2.", "Spin–orbit coupling more than halves the gap in r²SCAN+rVV10, so these values, which leave it out, may be far off.", "The structure's symmetry forbids piezoelectricity.", "The remaining notes are on the crystal's structure and ground state.", "The crystal's relaxation began in space group Pna2_1 with 20 atoms in the primitive cell, and ended within 0.03 Å of the higher symmetry of space group Pnma."]}, "run_times": {"this_property": ["r²SCAN+rVV10 finite-difference Γ-point phonons with their ground state (20 atoms, 54 k-points): 5.3 min on 16 vCPUs (AMD EPYC).", "r²SCAN DFPT permittivity and Born charges with their ground state (20 atoms, 54 k-points, further k-points of its own for the field's response): 7 s on one H100 GPU.", "Together these used 85 vCPU-minutes and 7 s of an H100."]}}